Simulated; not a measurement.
{"material": "amorphous C₅₀Si₅₀ at 2.513 g/cm³", "family": "covalent amorphous films", "design": {"base": "Si", "second": "C", "second_percent": 50, "third": null, "third_percent": 0, "fourth": null, "fourth_percent": 0, "packing": 97}, "nominal_atomic_percent": {"C": 50.0, "Si": 50.0}, "method": "One cell of this glass, which learned potentials quenched from the melt and DFT then relaxed. One cell's values scatter about the glass's. Springs hindered gas molecules from forming while it was hot, and where there is Si they also hinder any O from bonding to C or H. The density is an input. So fast a quench leaves far more dangling bonds than a real film has, and the composition may really crystallise or unmix. VASP then calculated the cells in r²SCAN+rVV10 at one k-point, without spin. A cell counts as relaxed if no force is over 0.15 eV/Å. A learned potential proposes how the ions follow a strain or a field, and directions in which it slides are pinned. That can leave one cell's modulus a fifth too high. The moduli are Voigt's averages, an upper bound. Neighbours are counted within 0.4 Å of the sum of their covalent radii but not across four-membered rings, and their means are over the atoms other than hydrogen. The mean bond length averages each kind of bond's median, and leaves out bonds to hydrogen. The formation energy is from the elements' crystals and molecules, whose runs had their own cutoff and k-meshes, with no correction. The electrons' responses are plain r²SCAN's. The spectrum is of independent electrons on a finer mesh, with the empty bands raised by HSE06's shift. The index is at 633 nm, from ε∞ in a finite field, with that spectrum's dispersion. A defect's absorption can pull a cell's index below √ε∞.", "check_against_measurements": {"summary": "Against measurements on deposited films, at their measured densities, this method's mean error, and its root-mean-square error in a change, were: Young's modulus 15% high and 31% (9 cases, and 4 with no value); index 31% high and 76% (10 cases, and 7 with no value); dielectric constant κ 4% low and 23% (13 cases, and 1 with no value). Over amorphous materials of all sorts, they were 1% high and 2% for 50 bond lengths, and 1% high and 13% for 53 coordination numbers. The index did no better than predicting no change. No formation energy or thermal conductivity was compared.", "properties": {"Young's modulus": {"bar": "missed, with an error in a change of 31%, against a bar of 22% and 143% for predicting no change", "least_change_taken_as_resolved": "37%"}, "dielectric constant κ": {"bar": "missed, with an error in a change of 23%, against a bar of 15% and 40% for predicting no change", "least_change_taken_as_resolved": "27%"}, "mean bond length": {"bar": "missed, with an error in a change of 2.7% among films, against a bar of 2% and 22% for predicting no change", "least_change_taken_as_resolved": "4%"}, "mean coordination number": {"bar": "missed, with an error in a change of 13% (15% among films), against a bar of 10% and 69% for predicting no change", "least_change_taken_as_resolved": "17%"}}, "failed": {"refractive index": "an error in a change of 76%, against a bar of 3.5% and 18% for predicting no change"}}, "atoms_in_the_cell": {"C": 50, "Si": 50}, "density_g_per_cm3": 2.513, "youngs_modulus_gpa": 215.248, "mean_coordination": 3.84, "mean_bond_length_angstrom": 1.933, "formation_energy_ev_per_atom": 0.274, "pressure_gpa": -8.944, "bulk_modulus_gpa": 102.17, "shear_modulus_gpa": 93.678, "failures": [], "structure_from_the_learned_potential": {"cubic_cell_side_angstrom": 10.983, "positions_angstrom": {"C": [[2.85, 2.638, 4.606], [7.5, 8.664, 4.984], [0.581, 5.524, 8.424], [6.271, 4.416, 8.285], [9.484, 8.106, 2.483], [2.281, 3.265, 10.143], [7.705, 7.487, 0.188], [4.283, 5.038, 5.962], [6.813, 6.759, 10.39], [8.518, 0.383, 6.674], [5.715, 2.475, 6.033], [7.884, 9.238, 8.832], [1.895, 10.528, 3.786], [6.167, 4.013, 10.961], [9.158, 5.103, 9.625], [5.803, 0.49, 1.032], [6.699, 1.108, 9.505], [0.809, 9.816, 0.947], [10.187, 8.082, 9.907], [8.435, 10.383, 0.763], [3.24, 0.398, 6.26], [3.319, 5.791, 8.574], [9.337, 6.985, 7.06], [6.715, 5.611, 2.235], [7.209, 5.398, 5.354], [9.796, 10.915, 3.269], [10.483, 9.147, 5.267], [5.965, 10.411, 6.84], [5.176, 9.117, 10.047], [6.218, 8.604, 2.228], [6.997, 0.394, 3.803], [3.423, 9.575, 1.42], [5.928, 7.368, 7.398], [8.085, 2.293, 1.536], [2.856, 1.544, 1.564], [10.195, 5.901, 4.444], [0.128, 1.022, 5.965], [4.109, 5.504, 4.594], [8.478, 2.704, 4.422], [2.68, 2.853, 7.501], [1.745, 7.412, 3.057], [3.435, 0.257, 9.776], [4.2, 8.605, 5.044], [4.049, 6.746, 0.684], [2.206, 8.278, 9.271], [1.614, 7.158, 6.088], [2.637, 4.506, 2.069], [1.25, 6.56, 0.172], [9.047, 3.82, 6.722], [5.396, 3.016, 2.924]], "Si": [[3.191, 10.128, 5.01], [9.768, 5.155, 7.898], [3.596, 9.446, 8.933], [7.271, 10.479, 5.463], [7.712, 7.302, 1.986], [2.827, 1.174, 3.426], [6.413, 8.082, 9.09], [2.922, 6.751, 10.152], [4.951, 0.855, 6.513], [1.867, 6.819, 7.827], [4.856, 8.861, 6.884], [2.374, 6.233, 1.629], [5.273, 10.977, 10.313], [3.301, 2.091, 9.184], [6.768, 10.386, 2.149], [1.962, 9.204, 2.372], [6.81, 3.655, 1.708], [5.854, 8.216, 4.04], [7.034, 3.945, 6.667], [10.671, 6.106, 10.045], [5.626, 5.731, 0.604], [9.129, 9.112, 4.04], [0.199, 10.747, 4.491], [10.811, 6.941, 3.17], [5.691, 2.919, 9.442], [2.808, 7.139, 4.725], [7.381, 4.97, 9.759], [0.876, 8.414, 10.613], [3.901, 3.26, 6.092], [3.617, 4.012, 3.489], [4.712, 1.476, 2.08], [8.918, 4.59, 4.942], [7.341, 10.901, 8.111], [2.408, 3.212, 0.902], [10.012, 9.972, 1.679], [2.568, 10.912, 0.543], [2.065, 4.321, 8.67], [7.568, 1.042, 0.31], [8.643, 1.449, 3.063], [9.345, 2.031, 6.048], [4.936, 5.717, 7.615], [7.573, 7.117, 6.23], [4.728, 8.514, 0.873], [8.588, 8.966, 10.529], [10.131, 10.352, 6.733], [9.525, 8.489, 8.215], [1.919, 1.72, 6.193], [5.979, 5.905, 3.993], [10.757, 7.231, 5.751], [6.498, 2.186, 4.28]]}}, "structure_relaxed_by_dft": {"cubic_cell_side_angstrom": 10.983, "positions_angstrom": {"C": [[2.908, 2.552, 4.565], [7.495, 8.657, 4.968], [0.6, 5.57, 8.364], [6.273, 4.404, 8.29], [9.51, 8.104, 2.473], [2.253, 3.234, 10.113], [7.692, 7.507, 0.189], [4.328, 5.015, 5.938], [6.848, 6.754, 10.368], [8.492, 0.392, 6.664], [5.69, 2.431, 6.014], [7.893, 9.258, 8.823], [1.894, 10.494, 3.84], [6.19, 3.986, 10.959], [9.191, 5.055, 9.612], [5.812, 0.527, 1.005], [6.702, 1.112, 9.493], [0.812, 9.822, 0.965], [10.171, 8.072, 9.938], [8.398, 10.394, 0.785], [3.176, 0.323, 6.312], [3.314, 5.818, 8.544], [9.347, 6.998, 7.057], [6.722, 5.594, 2.243], [7.209, 5.393, 5.366], [9.769, 10.911, 3.269], [10.44, 9.164, 5.284], [5.952, 10.368, 6.829], [5.187, 9.101, 10.047], [6.221, 8.61, 2.218], [6.948, 0.397, 3.793], [3.441, 9.557, 1.425], [5.968, 7.35, 7.413], [8.156, 2.322, 1.519], [2.874, 1.517, 1.588], [10.275, 5.894, 4.486], [0.098, 1.025, 5.972], [4.036, 5.483, 4.605], [8.459, 2.712, 4.418], [2.679, 2.873, 7.474], [1.774, 7.403, 3.068], [3.447, 0.259, 9.772], [4.216, 8.562, 5.049], [4.068, 6.731, 0.68], [2.199, 8.294, 9.279], [1.67, 7.5, 6.11], [2.587, 4.49, 2.07], [1.247, 6.556, 0.168], [9.056, 3.825, 6.715], [5.388, 3.02, 2.923]], "Si": [[2.884, 9.835, 5.302], [9.772, 5.192, 7.871], [3.616, 9.437, 8.954], [7.257, 10.48, 5.465], [7.725, 7.335, 1.986], [2.626, 1.185, 3.415], [6.437, 8.084, 9.091], [2.925, 6.763, 10.154], [4.904, 0.773, 6.485], [1.886, 6.939, 7.854], [4.874, 8.808, 6.891], [2.377, 6.234, 1.629], [5.286, 10.966, 10.293], [3.319, 2.088, 9.165], [6.778, 10.394, 2.128], [1.982, 9.198, 2.376], [6.877, 3.658, 1.695], [5.834, 8.257, 4.036], [7.068, 3.95, 6.678], [10.684, 6.116, 10.026], [5.648, 5.715, 0.589], [9.117, 9.105, 4.041], [0.153, 10.736, 4.499], [10.84, 6.936, 3.17], [5.692, 2.888, 9.423], [2.858, 7.177, 4.726], [7.409, 4.945, 9.767], [0.881, 8.413, 10.636], [3.933, 3.205, 6.077], [3.618, 3.99, 3.447], [4.751, 1.64, 1.887], [8.94, 4.6, 4.939], [7.32, 10.913, 8.097], [2.41, 3.231, 0.869], [10.005, 9.965, 1.676], [2.585, 10.865, 0.525], [2.067, 4.339, 8.646], [7.584, 1.079, 0.298], [8.632, 1.448, 3.057], [9.326, 2.028, 6.048], [4.966, 5.724, 7.645], [7.581, 7.129, 6.242], [4.746, 8.506, 0.869], [8.566, 8.994, 10.537], [10.112, 10.374, 6.76], [9.52, 8.495, 8.234], [1.886, 1.66, 6.245], [6.014, 5.927, 3.999], [10.762, 7.314, 5.762], [6.492, 2.174, 4.273]]}}, "run_times": ["melt and quenches on learned NEPs in LAMMPS, and an anneal on PET-MAD-S 1.6, 6 runs (100 atoms): 5,271 to 5,611 s each on 4 vCPUs (AMD EPYC).", "r²SCAN+rVV10 relaxation in VASP, 6 runs (100 atoms): 295 to 1,295 s each on 16 vCPUs (AMD EPYC, Intel Xeon).", "r²SCAN response to a field in VASP, 3 runs (100 atoms): 656 to 1,619 s each on 16 vCPUs (AMD EPYC, Intel Xeon).", "r²SCAN+rVV10 force constants in VASP, 3 runs (100 atoms): 618 to 706 s each on 16 vCPUs (AMD EPYC).", "r²SCAN+rVV10 elastic constants in VASP, 6 runs (100 atoms): 571 to 2,318 s each on 16 vCPUs (AMD EPYC, Intel Xeon).", "HSE06 levels in VASP, 4 runs (100 atoms): 95 to 663 s each on 16 vCPUs (AMD EPYC).", "r²SCAN optical spectrum in VASP, 4 runs (100 atoms): 458 to 508 s each on 16 vCPUs (AMD EPYC, Intel Xeon).", "r²SCAN response to a field in VASP, with no result: 82 s on 16 vCPUs (AMD EPYC)."]}